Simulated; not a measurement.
{"formula": "SrLaCuTe2S", "space_group": "Cmcm", "property": "phonon spectrum", "method": {"name": "harmonic phonons by finite displacements in r²SCAN+rVV10", "program": "The DFT code for the forces and phonopy 4.13 for the interpolation, with our own scripts for the force constants and sums", "known_error": "In our tests of r²SCAN on insulators without moments, the highest optical frequency at Γ, without any longitudinal shift, was typically 1.3% from the measured one (91 crystals) and the entropy at 298 K 1.2% (62), with nine in ten within about 6 and 4%, but one soft polar mode was 30% too low."}, "notes": ["The force constants are from frozen waves at 6 distinct wavevectors, on a superlattice that is at least 8 Å across.", "The LO–TO splitting is from Born charges and ε∞ found by perturbation theory with r²SCAN.", "On a superlattice under 10 Å across the displacements may be off by 5% or more, since it has few of the long waves on which they rest.", "The sums over the modes are given whether or not the crystal survives to each temperature, and leave out anharmonicity and thermal expansion.", "An instability between the calculated wavevectors could be missed, as could a weak one to a uniform strain.", "The Debye temperature is that of a Debye spectrum with the same mean frequency, and can lie far from the usual one, which rests on the sound waves.", "The dispersion's lines are in the reciprocal axes of the conventional cell, and run from Γ up to the wave that doubles the primitive cell. A point with * is interpolated, which is least sure for the lowest branches, and can make a real mode imaginary. At ζ = 0 the longitudinal modes have their shift for that direction. On a superlattice under 10 Å across, a low mode with * can be off by half or more, as one was in our test of HfVGe.", "Wavevectors q are in the reciprocal axes of the conventional cell. After ≡ comes the shortest equivalent one.", "The values leave out spin–orbit coupling.", "The remaining notes are on the crystal's structure and ground state.", "r²SCAN+rVV10 puts Cu's and Ag's filled d levels too high, so such a compound's gap is typically 0.6 to 1.1 eV too narrow, and can close.", "With spin–orbit coupling a gap in r²SCAN+rVV10 is usually too narrow, so it needn't be nearer the real one than the gap without."], "structure": {"cell": {"a": 4.302, "b": 14.271, "c": 10.925}, "sites": [["Sr", "4c", 0, 0.2812, 0.25], ["La", "4a", 0, 0, 0], ["Cu", "4c", 0, 0.5253, 0.25], ["Te", "8f", 0, 0.3481, 0.5747], ["S", "4c", 0, 0.9353, 0.25]], "relaxed_in": "r²SCAN+rVV10", "starting_structure": "a calculated one from the Open Quantum Materials Database"}, "values": {"has_imaginary_modes": false, "highest_frequency_cm-1": 281, "optical_frequencies_at_gamma_cm-1": [25, 26, 51, 55, 72, 74, 74, 79, 85, 86, 90, 93, 96, 99, 106, 111, 121, 121, 121, 125, 129, 132, 151, 152, 154, 154, 157, 158, 164, 203, 204, 239, 281], "frequencies_at_zone_boundary_cm-1": {"q = (1, 0, 0) ≡ (0, 1, 0)": [24, 26, 33, 46, 47, 55, 58, 61, 63, 67, 72, 76, 79, 89, 96, 96, 102, 105, 106, 119, 121, 127, 131, 133, 133, 143, 153, 154, 156, 159, 168, 170, 208, 218, 239, 275], "q = (0, 0, 1/2)": [25, 25, 32, 32, 33, 33, 53, 53, 80, 80, 83, 83, 93, 93, 98, 98, 106, 106, 108, 108, 123, 123, 125, 125, 143, 143, 154, 154, 156, 156, 163, 163, 203, 203, 279, 279], "q = (1, 0, 1/2) ≡ (0, 1, 1/2)": [25, 25, 39, 39, 51, 51, 64, 64, 67, 67, 75, 75, 87, 87, 94, 94, 102, 102, 116, 116, 125, 125, 127, 127, 139, 139, 152, 152, 157, 157, 169, 169, 211, 211, 266, 266], "q = (1/2, 1/2, 0)": [40, 54, 55, 58, 65, 68, 72, 74, 74, 75, 78, 78, 88, 89, 92, 108, 109, 112, 121, 122, 130, 133, 136, 137, 139, 141, 143, 146, 164, 168, 194, 196, 198, 201, 238, 271], "q = (1/2, 1/2, 1/2)": [44, 44, 56, 56, 66, 66, 71, 71, 79, 79, 82, 82, 91, 91, 99, 99, 111, 111, 121, 121, 132, 132, 136, 136, 139, 139, 143, 143, 166, 166, 196, 196, 196, 196, 258, 258]}, "dispersion_cm-1": {"(ζ, 0, 0)": {"ζ = 0": [0, 0, 0, 26, 29, 51, 55, 72, 74, 74, 79, 85, 86, 90, 94, 96, 99, 106, 111, 121, 121, 121, 129, 132, 134, 151, 152, 154, 155, 157, 164, 201, 203, 204, 239, 281], "ζ = 1/2*": [40, 54, 55, 58, 65, 69, 72, 72, 73, 76, 78, 83, 85, 90, 91, 103, 108, 120, 120, 122, 127, 133, 137, 137, 140, 142, 143, 146, 164, 168, 194, 195, 198, 202, 238, 271], "ζ = 1": [24, 26, 33, 46, 47, 55, 58, 61, 63, 67, 72, 76, 79, 89, 96, 96, 102, 105, 106, 119, 121, 127, 131, 133, 133, 143, 153, 154, 156, 159, 168, 170, 208, 218, 239, 275]}, "(0, ζ, 0)": {"ζ = 0": [0, 0, 0, 25, 26, 51, 55, 72, 74, 74, 81, 85, 86, 90, 93, 96, 99, 111, 112, 121, 121, 125, 126, 129, 132, 151, 152, 154, 156, 157, 158, 177, 203, 224, 239, 281], "ζ = 1/2*": [18, 24, 26, 35, 40, 46, 53, 63, 68, 72, 79, 79, 86, 88, 93, 98, 99, 109, 116, 120, 121, 123, 126, 132, 133, 146, 150, 154, 158, 159, 165, 172, 206, 221, 239, 278], "ζ = 1": [24, 26, 33, 46, 47, 55, 58, 61, 63, 67, 72, 76, 79, 89, 96, 96, 102, 105, 106, 119, 121, 127, 131, 133, 133, 143, 153, 154, 156, 159, 168, 170, 208, 218, 239, 275]}, "(0, 0, ζ)": {"ζ = 0": [0, 0, 0, 25, 26, 51, 55, 72, 74, 74, 79, 86, 87, 93, 96, 99, 99, 106, 111, 121, 121, 121, 125, 129, 139, 151, 152, 154, 155, 158, 161, 164, 203, 204, 277, 281], "ζ = 1/4*": [17, 17, 25, 26, 30, 45, 48, 66, 76, 76, 81, 89, 90, 90, 96, 101, 102, 103, 109, 116, 122, 123, 124, 128, 140, 148, 153, 154, 154, 157, 162, 164, 203, 203, 278, 281], "ζ = 1/2": [25, 25, 32, 32, 33, 33, 53, 53, 80, 80, 83, 83, 93, 93, 98, 98, 106, 106, 108, 108, 123, 123, 125, 125, 143, 143, 154, 154, 156, 156, 163, 163, 203, 203, 279, 279]}}, "density_of_states": {"bin_width_cm-1": 20, "percent_of_modes": [0, 5, 9, 15, 13, 12, 14, 11, 6, 5, 3, 0, 2, 3, 0]}, "mean_frequency_cm-1": 118, "mean_frequency_by_element_cm-1": {"Sr": 96, "La": 113, "Cu": 90, "Te": 103, "S": 204}, "debye_temperature_of_the_mean_frequency_K": 227, "widest_gap_cm-1": 14, "branch_groups": [{"branches": 34, "range_cm-1": [0, 224], "kinetic_energy_percent": {"Te": 35, "Cu": 18, "Sr": 18, "La": 17, "S": 12}}, {"branches": 2, "range_cm-1": [238, 281], "kinetic_energy_percent": {"S": 93}}], "zero_point_energy_meV_per_atom": 22.0, "vibrational_free_energy_meV_per_atom": {"50 K": 21, "100 K": 14, "200 K": -13, "298 K": -52, "600 K": -215, "1000 K": -490}, "vibrational_entropy_J_per_K_mol_atoms": {"50 K": 7.1, "100 K": 18.1, "200 K": 33.0, "298 K": 42.5, "600 K": 59.7, "1000 K": 72.3}, "isochoric_heat_capacity_J_per_K_mol_atoms": {"50 K": 11.7, "100 K": 19.4, "200 K": 23.2, "298 K": 24.1, "600 K": 24.7, "1000 K": 24.9}, "isochoric_specific_heat_at_298_K_J_per_g_K": 0.251, "mean_on_site_force_constant_N_per_m": {"Sr": 52, "La": 122, "Cu": 39, "Te": 90, "S": 83}, "rms_displacement_along_one_axis_at_298_K_Å": {"Sr": 0.113, "La": 0.092, "Cu": 0.203, "Te": 0.097, "S": 0.097}, "rms_displacement_along_one_axis_at_0_K_Å": {"Sr": 0.047, "La": 0.037, "Cu": 0.065, "Te": 0.039, "S": 0.054}, "rms_displacement_by_axis_at_298_K_Å": {"Sr": {"a": 0.101, "b": 0.108, "c": 0.129}, "La": {"a": 0.085, "b": 0.101, "c": 0.09}, "Cu": {"a": 0.31, "b": 0.122, "c": 0.112}, "Te": {"a": 0.096, "b": 0.092, "c": 0.102}, "S": {"a": 0.106, "b": 0.099, "c": 0.086}}}, "ground_state": {"method": "r²SCAN+rVV10", "program": "dft", "energy_above_hull_meV_per_atom": 84, "magnetic_order": "none"}, "notes_on_the_results": {"notes": ["The optical frequencies at Γ are without the shift of the longitudinal modes, which takes none above the highest.", "The zone's boundary is listed only where a wave doubles the cell. The softest mode there has 97% of its kinetic energy on Cu, and moves the atoms mostly along a. Cu moves furthest."]}, "run_times": {"this_property": ["r²SCAN+rVV10 single point (12 atoms, 96 k-points): 51 s on 4 vCPUs (Intel Xeon).", "r²SCAN+rVV10 single point, 54 runs: from 13 s (12 atoms, 96 k-points) to 1.9 min (24 atoms, 48 k-points) on 16 vCPUs, summing to 28 min.", "r²SCAN DFPT permittivity and Born charges with their ground state (12 atoms, 80 k-points, further k-points of its own for the field's response): 72 s on 16 vCPUs (AMD EPYC).", "phonopy, phonon spectrum and thermal properties from given force constants (12 atoms): 2 s on 4 vCPUs (AMD EPYC).", "phonopy, phonon density of states from given force constants (12 atoms): 2 s on 4 vCPUs (AMD EPYC).", "phonopy, phonon dispersion from given force constants (12 atoms): 1 s on 4 vCPUs (AMD EPYC).", "Together these used 7.8 vCPU-hours."]}}